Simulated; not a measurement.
{"formula": "NH4AmHP3O10", "space_group": "P-1", "property": "electric field gradients and quadrupole couplings", "method": {"name": "r²SCAN+rVV10", "program": "dft", "known_error": "In our tests on 74 crystals, none a known magnet or with a U, 83 quadrupole couplings lay typically 10% from the measured ones, but small ones can be far off, and in four salts with nearly degenerate d orbitals Fe's Mössbauer splittings were mostly 1.6 to 3 times too large."}, "notes": ["The gradients are for atoms at rest. Vzz is the tensor's principal value of largest size. A coupling is the size of eQVzz/h, for the isotope's tabulated quadrupole moment Q (Stone, IAEA, INDC(NDS)-0833, 2021). A site's number counts its element's sites in the structure's order.", "Spin–orbit coupling is left out, which can move the gradients at and beside Am. In our tests it moved some heavy elements' by next to nothing, and Bi's in Bi₂Se₃ by over half.", "The gradients are those of the magnetic state, whose order, uneven filling of the orbitals or slight distortion can give a site a gradient or an asymmetry that the structure's symmetry forbids. Where it makes a site's atoms differ, the largest is given. An NQR line leaves out the hyperfine field of that order, which would split it.", "Our tests had no ²H, and no ¹⁴N in a molecule. Where water or a CH₃, NH₃ or NH₄ group turns, a measured coupling is an average, and can be far smaller.", "The remaining notes are on the crystal's structure and ground state.", "Nearly all the compounds of Am from which the hull is built are copies of like elements' compounds, so a missing competing phase is likelier than usual.", "A partly filled 5f shell has several states in r²SCAN, and a calculation can end in one that is up to 0.1 eV per atom above the lowest, with another gap and another ranking of the magnetic orders. In our tests against measurement, r²SCAN bound trivalent americium too weakly, by about 0.8 eV for each Am atom, and tetravalent by 0.4. So it can make americium divalent where it really isn't.", "The ground state's moments on americium are the spins alone, without the orbital moments that spin–orbit coupling brings. In trivalent americium, the usual kind, the orbital moment cancels the spin, so americium may really have no moment.", "r²SCAN puts the filled 5f levels of americium too high and the empty ones too low, so the real gap may be much wider than r²SCAN's, as it was by 1.5 to 2 eV in our tests of three dioxides.", "The ground state's two gaps alone don't show whether spin–orbit coupling has inverted the bands.", "With spin–orbit coupling a gap in r²SCAN+rVV10 is usually too narrow, unless the bands are inverted, so it needn't be nearer the real one than the gap without.", "r²SCAN+rVV10 can choose the wrong magnetic order, or give one to a crystal that really has none."], "caution": "Some of these results are doubtful; see the notes after them.", "structure": {"cell": {"a": 7.028, "b": 7.741, "c": 8.561, "alpha": 73.01, "beta": 73.48, "gamma": 82.6}, "sites": [["N", "2i", 0.1998, 0.2166, 0.0289], ["H", "2i", 0.1098, 0.247, 0.9484], ["H", "2i", 0.1522, 0.1048, 0.1263], ["H", "2i", 0.1929, 0.3206, 0.0823], ["H", "2i", 0.3097, 0.6896, 0.0788], ["H", "2i", 0.3455, 0.1978, 0.9608], ["Am", "2i", 0.2283, 0.1308, 0.5094], ["P", "2i", 0.143, 0.537, 0.6401], ["P", "2i", 0.3249, 0.8058, 0.338], ["P", "2i", 0.3283, 0.7225, 0.8143], ["O", "2i", 0.0429, 0.3467, 0.3327], ["O", "2i", 0.1329, 0.9262, 0.3624], ["O", "2i", 0.1258, 0.3373, 0.6787], ["O", "2i", 0.2011, 0.8879, 0.7573], ["O", "2i", 0.2523, 0.6351, 0.0089], ["O", "2i", 0.271, 0.6002, 0.4484], ["O", "2i", 0.2826, 0.5602, 0.7488], ["O", "2i", 0.4112, 0.7944, 0.1599], ["O", "2i", 0.4518, 0.2574, 0.2414], ["O", "2i", 0.4608, 0.8669, 0.42]], "relaxed_in": "r²SCAN+rVV10", "starting_structure": "a guess, made by putting other elements into another crystal's structure, with its cell estimated from like compounds, by learned potentials and a fit to DFT's volumes"}, "values": {"sites": {"N": {"Vzz_1e21_V_per_m2": -1.05, "asymmetry": 0.39, "Vzz_axis": "towards a neighbouring H", "isotope": "14N", "quadrupole_coupling_size_MHz": 0.521, "highest_NQR_line_MHz": 0.442}, "H1": {"Vzz_1e21_V_per_m2": 3.19, "asymmetry": 0.03, "isotope": "2H", "quadrupole_coupling_size_MHz": 0.22, "highest_NQR_line_MHz": 0.167}, "H2": {"Vzz_1e21_V_per_m2": 3.06, "asymmetry": 0.03, "isotope": "2H", "quadrupole_coupling_size_MHz": 0.211, "highest_NQR_line_MHz": 0.16}, "H3": {"Vzz_1e21_V_per_m2": 3.07, "asymmetry": 0.02, "isotope": "2H", "quadrupole_coupling_size_MHz": 0.212, "highest_NQR_line_MHz": 0.16}, "H4": {"Vzz_1e21_V_per_m2": 2.35, "asymmetry": 0.14, "isotope": "2H", "quadrupole_coupling_size_MHz": 0.163, "highest_NQR_line_MHz": 0.128}, "H5": {"Vzz_1e21_V_per_m2": 2.45, "asymmetry": 0.02, "isotope": "2H", "quadrupole_coupling_size_MHz": 0.169, "highest_NQR_line_MHz": 0.128}, "Am": {"Vzz_1e21_V_per_m2": null}, "P1": {"Vzz_1e21_V_per_m2": -6.56, "asymmetry": 0.65}, "P2": {"Vzz_1e21_V_per_m2": 5.89, "asymmetry": 0.62}, "P3": {"Vzz_1e21_V_per_m2": 6.02, "asymmetry": 0.72}, "O1": {"Vzz_1e21_V_per_m2": 8.27, "asymmetry": 0.19, "isotope": "17O", "quadrupole_coupling_size_MHz": 5.12, "highest_NQR_line_MHz": 1.52}, "O2": {"Vzz_1e21_V_per_m2": 8.02, "asymmetry": 0.15, "isotope": "17O", "quadrupole_coupling_size_MHz": 4.97, "highest_NQR_line_MHz": 1.48}, "O3": {"Vzz_1e21_V_per_m2": 8.32, "asymmetry": 0.29, "isotope": "17O", "quadrupole_coupling_size_MHz": 5.15, "highest_NQR_line_MHz": 1.52}, "O4": {"Vzz_1e21_V_per_m2": 8.19, "asymmetry": 0.2, "isotope": "17O", "quadrupole_coupling_size_MHz": 5.07, "highest_NQR_line_MHz": 1.51}, "O5": {"Vzz_1e21_V_per_m2": 11.0, "asymmetry": 0.89, "isotope": "17O", "quadrupole_coupling_size_MHz": 6.83, "highest_NQR_line_MHz": 1.84}, "O6": {"Vzz_1e21_V_per_m2": 12.5, "asymmetry": 0.53, "isotope": "17O", "quadrupole_coupling_size_MHz": 7.74, "highest_NQR_line_MHz": 2.21}, "O7": {"Vzz_1e21_V_per_m2": 13.4, "asymmetry": 0.29, "isotope": "17O", "quadrupole_coupling_size_MHz": 8.31, "highest_NQR_line_MHz": 2.45}, "O8": {"Vzz_1e21_V_per_m2": 8.14, "asymmetry": 0.34, "isotope": "17O", "quadrupole_coupling_size_MHz": 5.04, "highest_NQR_line_MHz": 1.48}, "O9": {"Vzz_1e21_V_per_m2": 8.25, "asymmetry": 0.28, "isotope": "17O", "quadrupole_coupling_size_MHz": 5.1, "highest_NQR_line_MHz": 1.51}, "O10": {"Vzz_1e21_V_per_m2": 8.39, "asymmetry": 0.31, "isotope": "17O", "quadrupole_coupling_size_MHz": 5.2, "highest_NQR_line_MHz": 1.53}}}, "ground_state": {"method": "r²SCAN+rVV10", "program": "dft", "energy_above_hull_meV_per_atom": 0, "magnetic_order": "ferromagnetic", "kind_of_order_is_decided_in_this_method": false}, "notes_on_the_results": {"notes": ["In 10²¹ V/m², Vzz comes out as +16.9 (asymmetry 0.59) at Am. That isn't given as a value, since the f shell may be partly filled, and this calculation can't be relied on for which of its orbitals are filled.", "By Löwdin's projections, N's p orbital along the axis of Vzz holds 1.43 electrons, and the two across it 1.40 each on average. These counts move charge from anions to cations, so they compare only between sites with like neighbours, and to about 0.03 electron. In our tests an imbalance of under 0.2 electron followed the gradient poorly.", "Where the asymmetry is near 1, Vzz's sign and axis say little.", "The remaining notes are on the crystal's structure and ground state.", "The magnetic order is undecided, since the lowest states are too close to rank with confidence.", "The gap depends on the order: in r²SCAN+rVV10 and on the same k-points, another state, with opposed spins and no net moment, has a gap that is 0.06 eV wider."]}, "run_times": {"this_property": ["r²SCAN+rVV10 single point with electric field gradients (40 atoms, 96 k-points, spin-polarised): 3.9 min on 16 vCPUs (Intel Xeon).", "r²SCAN+rVV10 single point (40 atoms, 96 k-points, spin-polarised): 3.9 min on 16 vCPUs (Intel Xeon).", "Together these used 2.1 vCPU-hours."]}}